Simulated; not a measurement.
{"property": "binding energies and charge levels of a defect pair", "host": "bulk 2H-WSe₂", "formula": "WSe2", "space_group": "P6_3/mmc", "defect": "Cl on a site of Se next to Ta on a site of W", "symbol": "Cl_Se–Ta_W", "method": "The defects' values and the gaps are calculated by DFT, and not measured. The main ones are the hybrid HSE06's, with r²SCAN's beside them where those were obtained. The program is the DFT code, a plane-wave PAW code, at 420 eV, with one mean-value k-point in each supercell. In every functional the cell is held at the measured lattice, and the host's sites and the distances between them are r²SCAN's. At each charge r²SCAN relaxed many starts in the small cell (sites, bonds made or broken, spins and random moves), and the best of those in the main cell. HSE06 then relaxed the best few at the charges that might be stable, with further starts where a carrier might settle on one atom. Charged cells have Kumagai and Oba's correction (Phys. Rev. B 89, 195205), by our own code, with the static permittivity. Band edges are the perfect crystal's in the same functional, a hybrid's from a coarse mesh plus r²SCAN's change to a fine one, and they aren't shifted to the measured gap. As a check of the size, r²SCAN's lowest structures were relaxed again in the large cell. There is no spin–orbit coupling, dispersion term or vibrational energy. Each run's spin is collinear and fixed. Open shells with no net spin were tried only on dangling bonds in a covalent crystal, or where some moments had turned over by themselves. Holes on separate anions were mostly tried only with parallel spins, so their net spin is undecided.", "known_error": "Against 60 measured levels of pairs, most of them in Si and none a deep one in an oxide, this method's HSE06 missed by 0.09 eV on average and by at most 0.42, so close levels or spins may be in the wrong order, and 14 of the 60 came out metastable or at or beyond a band's edge. Against 18 measured binding energies HSE06 missed by 0.21 eV on average and by at most 0.74, nearly always binding too strongly. Other functionals' values weren't checked against measurements. Levels in wide-gap oxides and nitrides are probably less sure, since they move with the share of exact exchange. The large cell moved about 95% of r²SCAN's levels and bindings by 0.09 eV or less, though it tends to move a layered host's further. Searching 61 defects again, with three times the random moves, found a lower state in HSE06 for 5 of them, by 0.2 to 0.5 eV, and at 7 of 183 stable charges.", "definitions": "The two parts are nearest neighbours of their kinds of site, and an interstitial lies beside its partner or on an atom beside it. A binding energy is the separate parts' energy less the pair's, so it's positive where they attract. At a fixed charge the parts share it in the cheapest way that their counted states allow, which may leave a hole (h⁺) or an electron (e⁻) to the crystal. At a given Fermi level each has its own stable charge, and electrons come and go at that level. A neutral defect is the lowest of its neutral state and its charged ones with their carriers given to the crystal, at the band's edge or self-trapped. Each charge has the lowest sites, shape and spin that were found for it, so a level may join states on unlike sites. Levels are thermodynamic. Stable charges, structures and unlabelled values are HSE06's. A level at or just beyond an edge is of a localised state, and may lie inside the real gap, above all where HSE06's is too narrow. Another functional's values are for the same charges, from its own valence band, and may lie outside its own gap. They're left out where no such state was obtained in it, or its lowest isn't counted. A state isn't counted if a carrier has over 30% of its weight spread on the far half of the atoms, so shallow, hydrogen-like levels are missing, and such a donor or acceptor shows as charged across the gap. Nor is one in which the host breaks down at an extreme charge, by joining its anions with more holes than the parts bring or by further atoms leaving their sites, though most that have a milder charge's shape do count, as do most pairs with v_O at +2. Such states weren't searched in full. A state's energy is its cell's less the perfect cell's, with its electrons exchanged at the valence band's top and no reservoir for its atoms. Its nearest atoms are in Å from its middle. An atom's moment is the spin in its share of the cell, which can be a neighbour's dangling bond's. A small v is a vacancy.", "notes_with_values_in_HSE06_unless_they_name_another_method": ["Some of these results are doubtful; see the notes after them."], "band_gap_eV": {"HSE06": 1.45, "r2SCAN": 1.1}, "binding_energies": {"at_fixed_charge": [{"reaction": "Cl_Se(+1) + Ta_W(-1) → Cl_Se–Ta_W(0)", "binding_eV": {"HSE06": 0.7, "r2SCAN": 0.67, "r2SCAN_in_the_large_cell": 0.63}}], "by_fermi_level_in_HSE06": [{"fermi_level": "the valence band's top", "reaction": "Cl_Se(+1) + Ta_W(-1) → Cl_Se–Ta_W(0)", "binding_eV": {"HSE06": 0.7}}, {"fermi_level": "mid-gap", "reaction": "Cl_Se(+1) + Ta_W(-1) → Cl_Se–Ta_W(0)", "binding_eV": {"HSE06": 0.7}}, {"fermi_level": "the conduction band's bottom", "reaction": "Cl_Se(0) + Ta_W(-1) → Cl_Se–Ta_W(0) + e⁻", "binding_eV": {"HSE06": 0.5}}], "between_neutral_defects_in_HSE06": {"binding_eV": {"HSE06": 1.95}, "with_their_carriers_in_the_crystal": ["Ta_W(-1)"]}, "further_apart_in_r2SCAN": {"charge": 0, "about": "Some pairings beyond nearest neighbours, on the nearest pair's kinds of site, each relaxed once at its spin, with no search. A negative energy means that it's bound more strongly.", "pairings": [{"sites_apart_Å": 4.14, "energy_above_the_nearest_pair_eV": {"r2SCAN": 0.28}}, {"sites_apart_Å": 4.81, "energy_above_the_nearest_pair_eV": {"r2SCAN": 0.5}}, {"sites_apart_Å": 5.28, "energy_above_the_nearest_pair_eV": {"r2SCAN": 0.29}}, {"sites_apart_Å": 5.28, "energy_above_the_nearest_pair_eV": {"r2SCAN": 0.31}}]}}, "stable_charges_in_HSE06": [0], "charge_transition_levels": [], "parts_alone": {"Cl_Se": {"stable_charges_in_HSE06": [1, 0], "charge_transition_levels": [{"transition": "(+1/0)", "above_valence_band_eV": {"HSE06": 1.25}, "below_conduction_band_in_HSE06_eV": 0.2}], "levels_at_or_just_beyond_an_edge_in_HSE06": [{"transition": "(0/-1)", "above_valence_band_eV": {"HSE06": 1.5}, "below_conduction_band_in_HSE06_eV": -0.05}]}, "Ta_W": {"stable_charges_in_HSE06": [-1], "charge_transition_levels": []}}, "states": [{"method": "HSE06", "charge": 0, "stable_for_fermi_levels_eV": [0.0, 1.45], "net_spin_μB": 0, "structure": "One Ta lies on a 6-fold site of W, with 1 Cl at 2.49 Å and 5 Se at 2.54 to 2.55 Å. One Cl lies on a 3-fold site of Se, with 2 W at 2.46 Å and 1 Ta at 2.49 Å. Those two atoms are 2.49 Å apart.", "energy_eV": {"HSE06": 4842.256}, "of_which_Kumagai_Oba_correction_eV": 0, "nearest_atoms": ["Ta -0.84 -0.48 0.78", "Cl 0.84 0.48 -0.78", "W 0.82 2.38 0.78", "W 2.47 -0.48 0.78", "Se -0.83 -2.40 2.45", "Se -2.50 0.48 2.45", "Se 0.84 0.48 2.45", "Se -0.82 -2.40 -0.91", "Se -2.49 0.49 -0.91", "Se 2.45 3.31 -0.89", "Se 4.10 0.47 -0.89", "Se -0.83 3.31 -0.89", "Se 2.45 -2.37 -0.89", "W -4.12 -0.48 0.77", "W -2.47 -3.33 0.77", "W 0.82 -3.32 0.77", "W -2.46 2.38 0.77"]}], "search": {"charges_tried": [-2, -1, 0, 1, 2], "r2SCAN_relaxations_in_the_small_cell": 201, "r2SCAN_relaxations_in_the_main_cell": 11, "HSE06_relaxations": 1}, "host_crystal": {"lattice": "measured (Schutte et al., Journal of Solid State Chemistry, 1987, doi:10.1016/0022-4596(87)90057-0), with the atoms relaxed in r²SCAN", "primitive_cell_Å": ["3.2820 0.0000 0.0000", "-1.6410 2.8423 0.0000", "0.0000 0.0000 12.9600"], "atoms_Å": ["W 0.0000 1.8949 3.2400", "W 1.6410 0.9474 9.7200", "Se 0.0000 1.8949 8.0526", "Se 1.6410 0.9474 4.9074", "Se 1.6410 0.9474 1.5726", "Se 0.0000 1.8949 11.3874"], "static_permittivity_in_r2SCAN_xx_yy_zz": [14.7, 14.7, 6.8], "supercells": {"small": {"atoms": 72, "nearest_image_Å": 11.4}, "main": {"atoms": 120, "nearest_image_Å": 13.1, "matrix": [[0, -4, 0], [1, 0, 1], [-5, -3, 0]], "k_point": [0.23, 0.27, 0.25]}, "large": {"atoms": 240, "nearest_image_Å": 18.3}}}, "notes_on_the_results": {"notes_with_values_in_HSE06_unless_they_name_another_method": ["Ta_W(0) has a state whose carrier is too diffuse for this cell (31% of it is on the far half of the atoms), which isn't counted. As the cell gives it, it would be stable by up to 0.09 eV, so a level near that band may be missing."]}, "run_times": ["search of many r²SCAN relaxations, four at a time, in the small cell, 9 runs (72 atoms): 1,721 to 2,948 s each on 16 vCPUs (AMD EPYC, Intel Xeon).", "r²SCAN relaxation, in the main cell, 18 runs: 88 to 311 s each on 8 vCPUs (AMD EPYC, Intel Xeon).", "HSE06 band edges, in the primitive cell (6 atoms): 15 s on 32 vCPUs (AMD EPYC).", "r²SCAN band edges, in the primitive cell, 2 runs (6 atoms): 6 to 10 s each on 32 vCPUs (AMD EPYC).", "HSE06 relaxation, in the main cell, 2 runs: 8 to 9 s each on one H100.", "r²SCAN relaxation, in the large cell, 2 runs: 6 to 8 s each on one H100."]}